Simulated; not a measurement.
{"formula": "CaMg3SiN4", "space_group": "I4_1/a", "property": "dielectric response", "method": {"name": "r²SCAN perturbation theory, at 0 K", "program": "dft", "known_error": "In our tests against measurements, in r²SCAN, electronic permittivities of main-group and closed-shell compounds were typically 4% too high (65 crystals), and static ones under 20 were 4% off (85, mostly measured at room temperature)."}, "notes": ["The indices and the reflectance, at normal incidence, hold well below the gap and above the vibrations, and the polarisability is by Clausius and Mossotti's relation. A single permittivity is a mean over directions, and the single index and the reflectance follow from the mean electronic permittivity. The principal indices are listed lowest first, and the birefringence is their spread.", "Tensors have x along a and y in the plane of a and b, and a Born tensor is that of the atom at its site's listed position, with a row for each direction of the field. An element's sites are numbered in the structure's order.", "The listed frequencies are harmonic, at Γ and transverse, with each degenerate set given once. Stability away from Γ wasn't calculated.", "The remaining notes are on the crystal's structure and ground state.", "The gap in r²SCAN is typically 20 to 30% too narrow, by our tests."], "structure": {"origin_choice": 2, "cell": {"a": 11.376, "c": 13.413}, "sites": [["Ca", "16f", 0.2255, 0.0148, 0.4037], ["Mg", "16f", 0.0067, 0.3841, 0.3221], ["Mg", "16f", 0.0155, 0.0886, 0.0605], ["Mg", "16f", 0.0294, 0.094, 0.5612], ["Si", "16f", 0.0399, 0.0693, 0.8032], ["N", "16f", 0.0398, 0.3992, 0.9137], ["N", "16f", 0.0539, 0.4289, 0.699], ["N", "16f", 0.0877, 0.4226, 0.1843], ["N", "16f", 0.0992, 0.42, 0.4537]], "relaxed_in": "r²SCAN", "starting_structure": "a measured one from the Crystallography Open Database"}, "values": {"static_permittivity": 14.2, "electronic_permittivity": 4.61, "ionic_permittivity": 9.62, "refractive_index": 2.15, "principal_refractive_indices": [2.101, 2.17, 2.17], "birefringence": 0.069, "reflectance_below_the_gap": 0.133, "electronic_polarisability_Å3_per_formula_unit": 14.1, "static_permittivity_tensor": [[15.0, 0, 0], [0, 15.0, 0], [0, 0, 12.6]], "electronic_permittivity_tensor": [[4.71, 0, 0], [0, 4.71, 0], [0, 0, 4.41]], "born_charges_e": [{"site": "Ca", "mean": 2.45, "tensor": [[2.54, -0.05, -0.14], [-0.01, 2.61, 0], [-0.11, 0.05, 2.21]]}, {"site": "Mg1", "mean": 1.8, "tensor": [[1.74, -0.08, 0.09], [-0.14, 1.95, -0.22], [0.02, -0.29, 1.7]]}, {"site": "Mg2", "mean": 1.77, "tensor": [[1.67, 0.1, -0.09], [0.07, 1.78, -0.17], [-0.04, -0.24, 1.85]]}, {"site": "Mg3", "mean": 1.87, "tensor": [[1.87, -0.15, 0.09], [-0.07, 1.91, -0.1], [-0.04, -0.07, 1.83]]}, {"site": "Si", "mean": 2.76, "tensor": [[2.8, 0.05, 0], [-0.13, 2.66, 0.16], [0.05, 0.07, 2.82]]}, {"site": "N1", "mean": -2.65, "tensor": [[-2.64, 0.02, -0.4], [0.14, -2.47, 0.21], [-0.34, 0.14, -2.86]]}, {"site": "N2", "mean": -2.67, "tensor": [[-2.79, 0.08, 0.48], [0.1, -2.33, -0.02], [0.53, 0.07, -2.9]]}, {"site": "N3", "mean": -2.62, "tensor": [[-2.39, 0.35, 0.06], [0.48, -3.17, 0.03], [0.15, 0, -2.31]]}, {"site": "N4", "mean": -2.69, "tensor": [[-2.63, 0.62, 0.01], [0.49, -3.12, -0.02], [0, -0.08, -2.33]]}], "infrared_active_frequencies_cm-1": [105, 113, 136, 155, 162, 170, 173, 193, 194, 203, 205, 218, 249, 249, 268, 268, 296, 317, 323, 335, 336, 343, 359, 368, 380, 393, 412, 424, 450, 455, 476, 482, 495, 502, 520, 520, 550, 571, 572, 589, 599, 609, 622, 631, 757, 768, 777, 779, 795, 806, 861, 862], "permittivity_that_each_adds": [0.18, 1.23, 0.77, 0.7, 0.0, 0.04, 0.01, 0.08, 1.0, 0.39, 0.01, 0.42, 0.01, 0.31, 0.99, 0.0, 0.49, 0.0, 0.03, 0.0, 0.04, 0.01, 0.07, 0.01, 0.05, 0.05, 0.11, 0.01, 0.08, 0.32, 0.2, 0.0, 0.09, 0.19, 0.14, 0.0, 0.05, 0.03, 0.35, 0.03, 0.03, 0.19, 0.02, 0.03, 0.17, 0.18, 0.07, 0.08, 0.25, 0.02, 0.0, 0.08], "other_optical_frequencies_cm-1": [87, 115, 127, 137, 140, 150, 154, 160, 170, 182, 186, 186, 188, 190, 194, 204, 211, 213, 216, 223, 224, 230, 243, 248, 256, 260, 265, 265, 270, 273, 282, 288, 296, 300, 300, 312, 313, 322, 324, 326, 331, 333, 334, 335, 344, 347, 356, 360, 363, 374, 376, 390, 396, 397, 402, 410, 410, 416, 417, 421, 439, 441, 443, 460, 465, 469, 478, 480, 486, 486, 502, 509, 516, 519, 521, 526, 528, 538, 538, 548, 572, 575, 576, 579, 598, 606, 618, 620, 626, 634, 638, 645, 745, 751, 766, 768, 784, 786, 787, 800, 837, 842, 845, 857, 873, 881, 882, 884], "highest_polar_longitudinal_frequency_cm-1": 905}, "ground_state": {"method": "r²SCAN", "program": "dft", "energy_above_hull_meV_per_atom": 0, "magnetic_order": "none"}, "notes_on_the_results": {"notes": ["Of the 9.62 that the ions add to the mean permittivity, 1.23 comes from the vibration at 113 cm⁻¹ (kinetic energy 62% Ca, 25% Mg and 10% N), 1.00 from that at 194 cm⁻¹ (53% Mg, 25% Ca and 16% N) and 0.99 from that at 268 cm⁻¹ (55% Mg and 29% N). The lowest vibration that adds 0.1 or more is at 105 cm⁻¹ (48% Ca, 33% Mg and 15% N), and adds 0.18. The polar vibrations' mean frequency, weighted by what each adds and taken over inverse squares, is 190 cm⁻¹.", "The lowest optical vibration's kinetic energy is 78% Ca and 14% Mg, and the highest one's 77% N and 20% Si.", "The structure's symmetry forbids piezoelectricity."]}, "run_times": {"this_property": ["r²SCAN DFPT Γ-point phonons, permittivity and Born charges with their ground state (72 atoms, 16 k-points, further k-points of its own for the field's response): 6.1 min on 16 vCPUs (AMD EPYC)."]}}